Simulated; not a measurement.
{"formula": "TiVC", "space_group": "Pnma", "property": "plasma frequency and Fermi velocity", "method": {"name": "r²SCAN", "program": "The DFT code and BoltzTraP2 26.3.1", "known_error": "In our tests on 28 metals, its plasma frequencies missed the measured ones by 13% in the median and were mostly too high, most of all in the magnets Fe and FeSn, at 1.7 and 2.6 times the measured."}, "notes": ["BoltzTraP2 interpolated the bands from 240 irreducible k-points. The sums over the Fermi surface are at 300 K, without spin–orbit coupling. The plasma frequency is Drude's, unscreened. All electrons are taken to have one mean free path λ, which isn't calculated. Correlations that make electrons heavier are left out."], "values": {"plasma_frequency_eV": 3.58, "rms_fermi_velocity_1e5_m_per_s": 3.43, "resistivity_times_mean_free_path_1e-16_ohm_m2": 13.5, "lowest_plasma_frequency_eV": 2.33, "highest_plasma_frequency_eV": 4.71, "resistivity_times_mean_free_path_along_best_axis_1e-16_ohm_m2": 7.64, "resistivity_times_mean_free_path_along_worst_axis_1e-16_ohm_m2": 30.0}, "structure": {"cell": {"a": 5.08, "b": 3.019, "c": 9.323}, "sites": [["Ti", "4c", 0.0835, 0.25, 0.1287], ["V", "4c", 0.4193, 0.25, 0.8841], ["C", "4c", 0.2437, 0.25, 0.4972]], "relaxed_in": "r²SCAN", "starting_structure": "a calculated one from the Alexandria database"}, "ground_state": {"method": "r²SCAN", "program": "dft", "energy_above_hull_meV_per_atom": 66, "magnetic_order": "none"}, "notes_on_the_results": {"notes": ["The plasma frequency is 4.71 eV along b, 3.31 along a and 2.33 along c, with a root mean square of 3.58. On their own k-mesh, these sums have 0.50 states per eV and atom at the Fermi level.", "The resistivity times λ is 7.64 × 10⁻¹⁶ Ω m² along b, 17.1 along a and 30.0 along c, with a harmonic mean of 13.5."]}, "run_times": {"this_property": ["r²SCAN single point with band energies, 3 runs (12 atoms, 324 k-points): from 9 s (bands at 104 k-points) to 19 s (bands at 320 k-points) on 16 vCPUs (AMD EPYC), summing to 38 s.", "BoltzTraP2, band interpolation and Boltzmann transport, 2 runs (12 atoms, 7 bands): 4 s (104 irreducible k-points) and 4 s (240 irreducible k-points) on 4 vCPUs (AMD EPYC).", "Together these used 11 vCPU-minutes."]}}